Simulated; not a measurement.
{"film": "amorphous In–Ga oxide (In:Ga = 1:1)", "defect": "one or two trapped holes", "series": "Trapped holes in amorphous In–Ga oxide (In:Ga = 1:1), from site to site", "method": "Plane-wave PAW DFT in our DFT code, at the one k-point (¼, ¼, ¼) and at the film's own fixed lattice. r²SCAN found the structures, with the middle of a smooth cutoff at 330 eV in the searches and then at 540 eV. HSE06, DD-PBE0 and HISS are single points at those structures, at 510 eV. DD-PBE0 has 1/ε∞ = 0.275 of exact exchange, by the film's calculated ε∞, and HISS is a double range-separated hybrid. An even number of electrons was relaxed without spin, and then tested for a lower magnetic state in r²SCAN, but not in the hybrids. \"HSE06, relaxed\" is no single point, but has each structure converged again in HSE06. At each charge DFT relaxed starting structures about the site. Where a first round of those gave a form of the wanted sort, with an even number of electrons, a learned potential proposed more. The lowest form of that sort was taken, which needn't be the lowest in the cell. Where hops were searched, it then settled, step by step, into any lower minimum that it reaches with its charge kept, either over less than 0.2 eV or, if that minimum is no hop away, by a way no higher than its lowest hop. The film wasn't annealed about it. No atom comes or goes, and charge 0 is the perfect film. At +2 two O are bonded, as a peroxide. The first starts lay within about 3.5 Å of the chosen O, and were followed wherever they relaxed to. At +1 one hole is trapped, within 4.2 Å of the chosen O, and may lie on other atoms. A single hole counts as trapped if two atoms have at least 0.45 of its spin in r²SCAN, by Hirshfeld's moments. r²SCAN tends to spread a hole, and to distort the film too little about it. It may find none where a hybrid would, and the hybrids' single points may bind one too weakly. That, or a missed form, would make the correlation energy U too low. So a hole was also relaxed in HSE06 directly, with the metals pushed back from one O near the defect, and the spin set there. It began from r²SCAN's lowest minimum, or from the form with no hole, and r²SCAN's starts may include its result. In \"HSE06, relaxed\", levels and comparisons between sites take the lower of the two forms, unless that hole went over 4.2 Å away. Where it's over 0.1 eV the lower, those comparisons leave out the other methods' values that involve this charge, as a film's means always do. They leave out those values in every method where HSE06's hole didn't stay at the defect, and r²SCAN's lies over 0.2 eV above one that spread or went elsewhere. A formation energy has the Fermi level at the same method's conduction edge and has Kumagai and Oba's correction for a charge's images. A level (q/q′) is the Fermi level at which those charges' lowest forms tie. Unless they say otherwise, levels are counted from the same method's conduction edge in the perfect cell, with its atoms at rest, so a positive one is in the band. The valence edge is that cell's highest filled level, and a level under it means that the holes would rather be in the band. Two charges' forms may lie at different places, and what is calculated from both then includes the energy of that move. The edges are from a 2×2×2 mesh through Γ. Electrons that spread over more than a quarter of the atoms are the band's, and give no value. Atoms' charges and spins, lengths and harmonic wavenumbers are r²SCAN's, the last with all but the defect's own atoms held. A free energy adds the ideal gases, those atoms' modes and an O₂'s spin states, less the chosen O's three modes for each O of the film that those atoms include or replace, and no other change in the film's vibrations or edges. To see whether the glass itself had relaxed, each of r²SCAN's forms was undone and relaxed, which can miss a gain. A form one hop away wasn't, and may include one. It's the end of a hop that was recorded, and others may end lower. In, Ga and Zn count as bonded to O, F or N within 2.65, 2.35 and 2.5 Å, and to Cl within 0.35 more. Two anions are bonded within 2.1 Å, or 2.3 with Cl. A metal's count of O leaves out an added O₂. Its bond to O is broken or made if it passes that length by 0.15 Å on both sides. Coordinates are in Å from the middle of the defect's anions, or from the O that has most of a lone hole, as are a form's distances to the chosen site and to other forms. The film's change leaves out any atom that is added or taken out, with its bonds.", "film's_making": "The film is modelled by 8 cubic, periodic and stoichiometric cells of 180 atoms, with no surface and no hydrogen of their own. A learned potential cooled each from a melt, at 10 K/ps from 1,900 to 700 K, at no pressure. r²SCAN relaxed the cells to zero pressure, though a cube keeps a shear stress of about 1 GPa, and aged them: it put a vacancy (neutral, and +2) or a proton at each O, or a hydride beside each metal atom, relaxed, undid that and relaxed again, and kept any form that was over 0.04 eV lower with no O–O or metal–metal bond. A wider search can still find lower ones. A sputtered or ALD film isn't made so, and its structure may differ.", "known_errors": "At 30 sites of ten such defects in three compositions, r²SCAN's search was repeated with up to twice the starts and other random shakes. Of their 55 forms, 51 kept their energy within 0.05 eV. The other four differed by 0.3 to 0.5 eV (20 to 35% of r²SCAN's mean gap), two each way, so a search can miss a lower form. In cells four times as large, relaxed again in r²SCAN at the lower cutoff and with no new search, 55 formation energies moved by 0.13 eV, and 39 levels by 0.12 (root mean squares; both about 9% of that gap). Those of charged added O, of two holes and of two trapped electrons moved by up to 0.5. One lone hole spread further there. At the same structures, 16 r²SCAN levels differed in VASP by 0.04 eV, and 47 formation energies by 0.08 (root mean squares; 3 and 6% of that gap). From each method's conduction edge, 27 two-electron levels of added O, and of N, F or Cl in an O's place, lay on average 0.60 eV higher in r²SCAN than in the RPA with G₀W₀'s edge, and 0.42 higher in HSE06 (20 and 14% of G₀W₀'s gap). DD-PBE0's and HISS's differed from the RPA's by 2 and 4% of it (root mean squares).", "lab_check": "No energy or level of this defect in an amorphous film was compared with a measurement, so those and their trends with composition are unchecked. We found no sound measured energy of a peroxide of In, Ga or Zn. In crystals, the enthalpies of making Li₂O₂, SrO₂ and BaO₂ from their metals' oxides and O₂ were compared with measured ones, at 298 K and with r²SCAN's harmonic modes. HSE06's were too high by 0.29 eV for each added O (a root mean square; 49% of their size), which misses our bar of 0.2 eV, DD-PBE0's by 49%, HISS's by 41% and r²SCAN's by 27%. HSE06's changes between metals were off by 17% of the measured changes, within our bar of 50%. In crystalline β-Ga₂O₃ a spin resonance is put down to a hole that traps itself on one O, though that is disputed. r²SCAN's search found none there, which is a miss. HSE06's direct relaxation was added after that, and so doesn't count, but traps one, with its level 0.14 eV (3% of the gap) over the valence edge. HSE06's gap of amorphous InGaZnO₄ is 21% under measured ones, and DD-PBE0's and HISS's are 8 to 9% over.", "cell": {"atoms": "In36 Ga36 O108", "side_Å": 13.21, "film's_density_g/cm³": 6.02}, "site": "cell 5, site 80, an O that was chosen for having the largest share of its cell's highest filled level in r²SCAN", "that_O_in_the_perfect_film": {"its_metals_(and_how_many_O_each_has)": "In at 2.04 Å (5 O), In at 2.10 Å (6 O), In at 2.11 Å (6 O)", "Bader_charge_e": -1.31, "electron's_potential_energy_over_the_mean_at_O_eV": 1.14, "atoms_within_3.5_Å_of_it_xyz": "O 0.00 0.00 0.00; In 0.22 -0.18 -2.02; In -1.93 0.33 0.75; In 1.76 -0.14 1.15; O 2.69 0.30 -0.76; O 1.62 2.03 1.09; O -1.46 -1.13 2.18; O -2.32 1.28 -1.13; Ga 1.34 2.48 -0.63; O 0.52 1.87 -2.18; O 1.41 -2.23 1.31; O 0.82 -2.24 -1.96; O -1.43 1.93 2.08; O -1.60 -1.05 -2.60; Ga 1.41 -2.89 -0.35; O -3.00 -1.47 -0.07; O 1.29 0.40 3.08"}, "cell's_gap_eV": {"r²SCAN": 1.53, "HSE06": 2.55, "DD-PBE0": 3.49, "HISS": 3.51, "HSE06, relaxed": 2.64}, "calculated_static_permittivity_in_the_correction": 12.9, "charges": [{"charge": "+2", "starting_structures": "52, of which 2 shared their charge with a band, or had no bond to hold it", "it_is": "a peroxide ion", "bonds": ["O–O at 1.507 Å"], "its_anions": [{"atom": "O", "its_metals_(and_how_many_O_each_has)": "In at 2.20 Å (5 O), In at 2.30 Å (6 O), In at 2.30 Å (6 O)", "Bader_charge_e": -0.75}, {"atom": "O", "its_metals_(and_how_many_O_each_has)": "Ga at 1.99 Å (5 O), In at 2.16 Å (6 O)", "Bader_charge_e": -0.68}], "from_the_chosen_site_Å": 1.42, "film's_change": {"furthest_move": "O by 0.88 Å", "move_over_0.5_Å": "3 O and 2 In", "bonds_broken": "2 In–O", "bonds_made": "2 In–O and 1 Ga–O"}, "atoms_within_3.5_Å_xyz": "O 0.38 0.41 -0.50; O -0.38 -0.41 0.50; In -1.76 1.14 -0.09; Ga -1.57 -1.92 -0.03; In 2.52 0.63 0.32; O 2.18 -1.45 0.31; In 0.21 0.66 -2.68; O -2.52 -0.61 -1.10; O 1.68 1.10 2.14; O -0.97 2.61 1.15; Ga 1.99 -2.00 -1.39; O -1.55 1.96 -2.08; O 1.28 -1.13 -2.87; O -0.38 -3.19 0.99; Ga 0.46 2.50 2.31; O 2.10 2.75 0.18", "its_own_atoms'_wavenumbers_cm⁻¹": [850, 462, 421, 336, 256, 225], "formation_energy_eV": {"r²SCAN": 2.79, "HSE06": 3.18, "DD-PBE0": 4.03, "HISS": 4.29, "HSE06, relaxed": 3.23}, "of_which_the_images'_correction_in_r²SCAN_eV": 0.46}, {"charge": "+1", "starting_structures": "11", "atoms_with_at_least_0.1_of_the_hole's_spin": [{"atom": "O", "its_metals_(and_how_many_O_each_has)": "Ga at 2.06 Å (5 O), In at 2.15 Å (6 O), In at 2.24 Å (6 O)", "Bader_charge_e": -0.88, "spin": 0.68}, {"atom": "O", "its_metals_(and_how_many_O_each_has)": "Ga at 1.90 Å (5 O), Ga at 1.90 Å (5 O), In at 2.05 Å (5 O)", "Bader_charge_e": -1.19, "spin": 0.19, "from_the_first_Å": 2.31}], "from_the_chosen_site_Å": 3.16, "film's_change": {"furthest_move": "In by 0.58 Å", "move_over_0.5_Å": "1 In and 1 O", "bonds_broken": "1 In–O", "bonds_made": "2 In–O"}, "atoms_within_3.5_Å_xyz": "O 0.00 0.00 0.00; Ga -0.42 -1.58 -1.25; In -0.36 1.50 -1.49; In -0.61 0.58 2.07; O -1.77 -1.48 0.07; O -1.25 -0.33 -2.38; O 0.19 -1.27 2.43; O 1.58 0.91 -2.05; O 0.85 -2.78 -0.39; O 0.25 3.09 -0.24; O -1.81 2.20 1.62; O 2.84 1.49 0.72; In -1.12 -2.64 1.64; O 1.10 1.91 2.51; Ga 1.63 2.90 0.94", "formation_energy_eV": {"r²SCAN": 1.4, "HSE06": 1.7, "DD-PBE0": 2.11, "HISS": 2.16, "HSE06, relaxed": 1.71}, "of_which_the_images'_correction_in_r²SCAN_eV": 0.11, "the_hole_as_it_relaxed_in_HSE06_directly,_with_that_method's_lengths_and_spins": {"atoms_with_at_least_0.1_of_the_hole's_spin": [{"atom": "O", "its_metals_(and_how_many_O_each_has)": "Ga at 2.13 Å (5 O), In at 2.16 Å (6 O), In at 2.25 Å (6 O)", "spin": 0.78}, {"atom": "O", "its_metals_(and_how_many_O_each_has)": "Ga at 1.88 Å (5 O), Ga at 1.90 Å (5 O), In at 2.04 Å (4 O)", "spin": 0.15, "from_the_first_Å": 2.31}], "from_the_chosen_site_Å": 3.22, "from_the_other_charges'_forms_Å": {"+2": 1.9}, "film's_change": {"furthest_move": "In by 0.61 Å", "move_over_0.5_Å": "1 In and 1 O", "bonds_broken": "1 In–O", "bonds_made": "2 In–O"}, "formation_energy_eV": {"HSE06, relaxed": 1.71}}}], "between_the_charges'_forms_in_r²SCAN_Å": {"+2 and +1": 1.8}, "levels_from_the_conduction_edge_eV": {"(+2/0)": {"r²SCAN": -1.39, "HSE06": -1.59, "DD-PBE0": -2.01, "HISS": -2.15, "HSE06, relaxed": -1.61}, "(+2/+1)": {"r²SCAN": -1.39, "HSE06": -1.48, "DD-PBE0": -1.92, "HISS": -2.13, "HSE06, relaxed": -1.51}, "(+1/0)": {"r²SCAN": -1.4, "HSE06": -1.7, "DD-PBE0": -2.11, "HISS": -2.16, "HSE06, relaxed": -1.71}}, "those_levels_over_the_valence_edge_eV": {"(+2/0)": {"r²SCAN": 0.14, "HSE06": 0.96, "DD-PBE0": 1.47, "HISS": 1.36, "HSE06, relaxed": 1.03}, "(+2/+1)": {"r²SCAN": 0.14, "HSE06": 1.07, "DD-PBE0": 1.57, "HISS": 1.37, "HSE06, relaxed": 1.13}, "(+1/0)": {"r²SCAN": 0.14, "HSE06": 0.85, "DD-PBE0": 1.38, "HISS": 1.35, "HSE06, relaxed": 0.93}}, "correlation_energy_U,_the_second_electron's_level_less_the_first's_eV": {"r²SCAN": 0.0, "HSE06": -0.22, "DD-PBE0": -0.19, "HISS": -0.02, "HSE06, relaxed": -0.2}, "note_on_the_runs": "A run of rough relaxations has up to four, with the time of all and the steps of the longest.", "run_times": ["rough r²SCAN relaxations of a search, in our DFT code, 33 runs (180 atoms): 138 to 1,049 s each on 4 vCPUs (AMD EPYC, Intel Xeon).", "relaxations with a learned potential, and not DFT (180 atoms): 9 s on one shared H100.", "r²SCAN relaxation and single point, in our DFT code, 4 runs (180 atoms): 222 to 817 s each on 8 vCPUs (AMD EPYC, Intel Xeon).", "single points in HSE06, DD-PBE0, HISS, with the search for lower states, in our DFT code, 2 runs (180 atoms): 64 to 120 s each on one H100.", "HSE06 relaxation and single point, in our DFT code, 3 runs (180 atoms): 30 to 51 s each on one H100.", "r²SCAN force constants by finite differences, in our DFT code, 2 runs (180 atoms): 283 to 1,557 s each on 8 vCPUs (AMD EPYC, Intel Xeon).", "rough r²SCAN relaxations of a search, in our DFT code (180 atoms): 52 s on 8 vCPUs (AMD EPYC).", "single points in HSE06, DD-PBE0, HISS, with the search for lower states, in our DFT code (180 atoms): 41 s on one H200.", "HSE06 relaxation and single point, in our DFT code (180 atoms): 33 s on one H200.", "single points in r²SCAN, HSE06, DD-PBE0, HISS, with the search for lower states, in our DFT code (180 atoms): 144 s on one H200.", "single points in HSE06, with the search for lower states, in our DFT code (180 atoms): 40 s on one H200."]}